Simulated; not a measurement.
{"formula": "K2Cd(N3)4", "space_group": "C2/m", "property": "lattice thermal conductivity", "of": {"temperature_K": 600}, "method": {"name": "the phonons' Boltzmann equation by relaxation times, with three-phonon and isotope scattering, and wave-like tunnelling between branches, on forces from r²SCAN", "program": "The DFT code and phono3py 4.13, with our own scripts for the force constants", "known_error": "In our tests near 300 K, some in PBEsol, crystals that were too anharmonic for this method or had imaginary modes came out at 0.3 to 4 times the measured value."}, "notes": ["The crystal is taken as perfectly ordered, and any mixing of its elements on one kind of site, as in a solid solution, would usually lower the conductivity, and greatly if their masses differ widely.", "An element's sites are numbered in the order in which the structure lists them.", "Wavevectors q are in the reciprocal axes of the conventional cell.", "The remaining notes are on the crystal's structure and ground state.", "r²SCAN makes azides too stable beside N₂. So an azide can seem stable though the real one would release energy by giving off N₂.", "The gap in r²SCAN is typically 20 to 30% too narrow, by our tests."], "caution": "Some of these results are doubtful; see the notes after them.", "values": {"conductivity_W_per_m_K": null}, "structure": {"cell": {"a": 14.357, "b": 3.804, "c": 8.775, "beta": 93.16}, "sites": [["K", "4i", 0.346, 0, 0.3263], ["Cd", "2a", 0, 0, 0], ["N", "4i", 0.0022, 0, 0.7345], ["N", "4i", 0.0676, 0, 0.3447], ["N", "4i", 0.1347, 0, 0.4255], ["N", "4i", 0.2541, 0, 0.851], ["N", "4i", 0.3256, 0, 0.9178], ["N", "4i", 0.3987, 0, 0.9894]], "relaxed_in": "r²SCAN", "starting_structure": "a calculated one from the Materials Project"}, "ground_state": {"method": "r²SCAN", "program": "dft", "energy_above_hull_meV_per_atom": 208, "magnetic_order": "none"}, "notes_on_the_results": {"notes": ["The conductivity isn't settled, since the fitted force constants give imaginary phonons, among them one of 7i cm⁻¹ at q = (5/6, 0, 5/12) (in the Brillouin zone of C2/m), with 55% of its kinetic energy on N (13% on N3 and 13% on N1), 33% on Cd and 12% on K, which may be the fit's error or a real instability.", "With the imaginary modes simply left out, phono3py gives 0.70 W/(m K) at 600 K, as a mean over directions, with principal values from 0.44 to 1.1. That is by relaxation times and tunnelling, and without four-phonon scattering. It may be far off, and counts as no value. In our test in DFT, five real crystals with modes of up to 110i cm⁻¹ came out at 0.3 to 1.9 times their measured conductivities.", "Its harmonic spectrum, by frozen waves, leaves it unsettled whether any mode is imaginary. The lowest came out at 5i cm⁻¹ at q = (1, 0, 1/2)."]}, "run_times": {"this_property": ["Drawing of randomly displaced supercells: 2 s on 4 vCPUs (AMD EPYC).", "r²SCAN single point, 50 runs: from 6 s (75 atoms, 4 k-points) to 16 s (75 atoms, 8 k-points) on 16 vCPUs (AMD EPYC), summing to 7.8 min.", "r²SCAN single point, 46 runs: from 15 s (60 atoms, 4 k-points) to 21 s (45 atoms, 2×2×2 k-mesh) on 4 vCPUs (AMD EPYC), summing to 14 min.", "r²SCAN DFPT permittivity and Born charges with their ground state (15 atoms, 40 k-points, further k-points of its own for the field's response): 10 s on 16 vCPUs (AMD EPYC).", "phono3py, harmonic phonons, after a fit of force constants to given forces (15 atoms, 546 q-points): 62 s on 16 vCPUs (AMD EPYC).", "phono3py, phonon Boltzmann transport by relaxation times with three-phonon scattering, after a fit of force constants to given forces (15 atoms, 546 q-points): 3.1 min on 16 vCPUs (AMD EPYC).", "Together these used 4.1 vCPU-hours."]}}